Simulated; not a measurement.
{"formula": "SrTa2O6", "space_group": "Pnma", "property": "relaxed structure and formation energy", "method": {"name": "r²SCAN", "program": "dft", "known_error": "On oxides and halides in our tests, it missed measured formation enthalpies by 0.07 eV per atom and volumes by 1% on average. Its competing phases and elements may have used one too. Put on one zero, their energies agreed within 0.13 meV per atom in nine of ten, but about one magnetic run in fifty ended in another state."}, "notes": ["A learned potential took the relaxation's first steps, and DFT finished it. No distortion of lower symmetry was looked for, except any that an order of spins or orbitals brings, so the crystal may be unstable against one.", "The values with spin–orbit coupling rest on a further run, with no atom moved. All the others leave it out.", "The hull is built from a list of measured and predicted phases of these elements, in the same method. Most of those were relaxed by a learned potential and then loosely by DFT, which in a few left the potential's cell as it was.", "In our tests the cohesive energies of 22 transition metals missed by 0.4 eV per atom on average, and a compound carries its elements' errors in proportion.", "A label such as O1 counts that element's sites, in the structure's order.", "The formation energy is relative to fcc Sr (ferromagnetic in r²SCAN, unlike the real metal; the moments lower that metal by about 8 meV per Sr atom), bcc Ta and O₂ molecules.", "In a wide-gap oxide of Ti, V, Nb, Ta, Mo or W, the gap in r²SCAN is typically 0 to 15% below the measured edge of absorption, by our tests."], "values": {"formation_energy_eV_per_atom": -3.296, "energy_above_hull_meV_per_atom": 0, "cohesive_energy_eV_per_atom": 7.16, "band_gap_eV": 3.83, "gap_is_direct": true, "least_direct_gap_eV": 3.83, "density_g_per_cm3": 7.64, "volume_Å3_per_atom": 13.18, "magnetic_order": "none", "formation_energy_with_spin_orbit_eV_per_atom": -3.292, "band_gap_with_spin_orbit_eV": 3.8, "least_direct_gap_with_spin_orbit_eV": 3.8, "dimensions_of_bonding": 3, "is_polar": false, "nearest_neighbours_Å": {"Ta–O": 1.91, "Sr–O": 2.54}, "neighbours": {"Sr": "8 O at 2.54 to 2.70 Å [1 more O at 3.41 Å]", "Ta": "6 O at 1.91 to 2.13 Å [TaO₆ octahedron, uneven bonds, angles 78 to 100°]", "O1": "2 Ta at 1.98 Å (158° apart) and 1 Sr at 2.70 Å", "O2": "2 Ta at 1.97 Å (145° apart) and 1 Sr at 2.61 Å", "O3": "2 Ta at 1.95 and 2.13 Å (102° apart) and 2 Sr at 2.54 and 2.57 Å", "O4": "2 Ta at 1.91 and 2.02 Å (139° apart) and 1 Sr at 2.66 Å"}, "shortest_distances_of_other_pairs_Å": {"Ta–Ta": 3.17, "Sr–Ta": 3.59, "Sr–Sr": 3.94}, "lowest_mixture_of_other_formulas": [{"formula": "SrTa4O11", "space_group": "P6_322", "share_of_atoms": 0.593, "formation_energy_eV_per_atom": -3.221, "structure_is_from": "the Materials Project"}, {"formula": "Sr2Ta2O7", "space_group": "Cmcm", "share_of_atoms": 0.407, "formation_energy_eV_per_atom": -3.331, "structure_is_from": "the Materials Project"}], "energy_above_that_mixture_meV_per_atom": -30}, "measured": ["Measured at an unlisted temperature: a = 11.013 Å, b = 7.632 Å and c = 5.621 Å (Zhurnal Neorganicheskoi Khimii 38, 1071, 1993; COD 1534928). The relaxed volume is 0.4% larger. In the measured cell, the relaxed fractional coordinates put every atom within 0.04 Å of its measured place.", "Measured: band gap 4.4 eV (powder, diffuse-reflection absorption spectroscopy).", "Measured: band gap 4.4 eV (orthorhombic).", "Measured: volume 13.12 Å³/atom (diffraction)."], "structure": {"cell": {"a": 11.044, "b": 7.638, "c": 5.625}, "sites": [["Sr", "4c", 0.0394, 0.25, 0.0378], ["Ta", "8d", 0.1426, 0.5043, 0.5354], ["O", "4c", 0.1461, 0.25, 0.4695], ["O", "4c", 0.3702, 0.25, 0.1384], ["O", "8d", 0.0242, 0.5337, 0.2819], ["O", "8d", 0.2134, 0.0489, 0.859]], "relaxed_in": "r²SCAN", "before_relaxation": {"source": "a measured one from the Crystallography Open Database", "space_group": "Pnma", "cell": {"a": 11.013, "b": 7.632, "c": 5.621}, "sites": [["Sr", "4c", 0.0387, 0.25, 0.0377], ["Ta", "8d", 0.1426, 0.5042, 0.5362], ["O", "4c", 0.143, 0.25, 0.469], ["O", "4c", 0.371, 0.25, 0.141], ["O", "8d", 0.025, 0.533, 0.28], ["O", "8d", 0.215, 0.049, 0.859]]}}, "notes_on_the_results": {"notes": ["Through its 8 O, Sr shares edges with 2 Sr and 6 Ta, and corners with 4 Ta. Through its 6 O, Ta shares edges with 3 Sr and 1 Ta, and corners with 2 Sr and 4 Ta (Ta–O–Ta 139 to 158°).", "Learned potentials relaxed some other structures of this formula and put them higher, and DFT didn't calculate them. The nearest is in space group P4_2/mnm, and is estimated to lie about 150 meV per atom higher.", "The relaxed crystal is itself among the listed phases, one from the Materials Project, and the Materials Project or the COD lists a sample in its space group.", "No moments survive from a start with parallel spins.", "The band gap is direct, at Γ."]}, "run_times": {"relaxation_and_ground_state": ["The learned potential PET-MAD, first guess at the structure, which DFT may not use (36 atoms): 10 s on 4 vCPUs (AMD EPYC).", "r²SCAN single point, 2 runs (36 atoms): 14 s (24 k-points, spin-polarised) and 14 s (90 k-points) on 16 vCPUs (AMD EPYC).", "r²SCAN single point (36 atoms, 18 k-points): 17 s on 4 vCPUs (AMD EPYC).", "r²SCAN relaxation (36 atoms, 24 k-points, 6 steps): 14 s on 16 vCPUs (AMD EPYC).", "r²SCAN single point with band energies (36 atoms, 24 k-points, bands at 58 k-points): 22 s on 16 vCPUs (AMD EPYC).", "r²SCAN single point with band energies (36 atoms, 24 k-points, bands at 4 k-points): 21 s on 4 vCPUs (AMD EPYC).", "r²SCAN+SOC single point with band energies (36 atoms, 18 k-points, bands at 12 k-points): 21 s on 16 vCPUs (AMD EPYC).", "Together these used 26 vCPU-minutes."]}}